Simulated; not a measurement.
{"formula": "CaY3Pt8", "space_group": "P3m1", "property": "plasma frequency and Fermi velocity", "method": {"name": "r²SCAN", "program": "The DFT code and BoltzTraP2 26.3.1", "known_error": "In our tests on 28 metals, its plasma frequencies missed the measured ones by 13% in the median and were mostly too high, most of all in the magnets Fe and FeSn, at 1.7 and 2.6 times the measured."}, "notes": ["BoltzTraP2 interpolated the bands from 119 irreducible k-points. The sums over the Fermi surface are at 300 K, without spin–orbit coupling. The plasma frequency is Drude's, unscreened. All electrons are taken to have one mean free path λ, which isn't calculated. Correlations that make electrons heavier are left out."], "values": {"plasma_frequency_eV": 2.91, "rms_fermi_velocity_1e5_m_per_s": 3.43, "resistivity_times_mean_free_path_1e-16_ohm_m2": 21.4, "lowest_plasma_frequency_eV": 2.83, "highest_plasma_frequency_eV": 3.07, "resistivity_times_mean_free_path_along_best_axis_1e-16_ohm_m2": 19.4, "resistivity_times_mean_free_path_along_worst_axis_1e-16_ohm_m2": 22.6}, "structure": {"cell": {"a": 5.421, "c": 8.827}, "sites": [["Ca", "1a", 0, 0, 0], ["Y", "1a", 0, 0, 0.3664], ["Y", "1b", "1/3", "2/3", 0.5074], ["Y", "1b", "1/3", "2/3", 0.8799], ["Pt", "1c", "2/3", "1/3", 0.4394], ["Pt", "1c", "2/3", "1/3", 0.9394], ["Pt", "3d", 0.4977, 0.5023, 0.1908], ["Pt", "3d", 0.8356, 0.1644, 0.6875]], "relaxed_in": "r²SCAN", "starting_structure": "a calculated one from the Alexandria database"}, "ground_state": {"method": "r²SCAN", "program": "dft", "energy_above_hull_meV_per_atom": 87, "magnetic_order": "none"}, "notes_on_the_results": {"notes": ["The plasma frequency is 2.83 eV in the ab plane and 3.07 along c, with a root mean square of 2.91. On their own k-mesh, these sums have 0.52 states per eV and atom at the Fermi level.", "The resistivity times λ is 22.6 × 10⁻¹⁶ Ω m² in the ab plane and 19.4 along c, with a harmonic mean of 21.4."]}, "run_times": {"this_property": ["r²SCAN single point with band energies, 3 runs (12 atoms, 243 k-points): from 17 s (bands at 54 k-points) to 47 s (bands at 320 k-points) on 16 vCPUs (Intel Xeon), summing to 91 s.", "BoltzTraP2, band interpolation and Boltzmann transport, 2 runs (12 atoms, 10 bands): 4 s (54 irreducible k-points) and 4 s (119 irreducible k-points) on 4 vCPUs (AMD EPYC).", "Together these used 25 vCPU-minutes."]}}